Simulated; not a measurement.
{"formula": "Y3Mg3AuAl2", "space_group": "P-62m", "property": "plasma frequency and Fermi velocity", "method": {"name": "r²SCAN", "program": "The DFT code and BoltzTraP2 26.3.1", "known_error": "In our tests on 28 metals, its plasma frequencies missed the measured ones by 13% in the median and were mostly too high, most of all in the magnets Fe and FeSn, at 1.7 and 2.6 times the measured."}, "notes": ["BoltzTraP2 interpolated the bands from 576 irreducible k-points. The sums over the Fermi surface are at 300 K, without spin–orbit coupling. The plasma frequency is Drude's, unscreened. All electrons are taken to have one mean free path λ, which isn't calculated. Correlations that make electrons heavier are left out."], "values": {"plasma_frequency_eV": 3.03, "rms_fermi_velocity_1e5_m_per_s": 4.54, "resistivity_times_mean_free_path_1e-16_ohm_m2": 26.2, "lowest_plasma_frequency_eV": 1.83, "highest_plasma_frequency_eV": 4.57, "resistivity_times_mean_free_path_along_best_axis_1e-16_ohm_m2": 11.4, "resistivity_times_mean_free_path_along_worst_axis_1e-16_ohm_m2": 74.2}, "structure": {"cell": {"a": 7.423, "c": 4.395}, "sites": [["Y", "3f", 0.4137, 0, 0], ["Mg", "3g", 0.7595, 0, 0.5], ["Au", "1a", 0, 0, 0], ["Al", "2d", "1/3", "2/3", 0.5]], "relaxed_in": "r²SCAN", "starting_structure": "a calculated one from the Open Quantum Materials Database"}, "ground_state": {"method": "r²SCAN", "program": "dft", "energy_above_hull_meV_per_atom": 0, "magnetic_order": "none"}, "notes_on_the_results": {"notes": ["The plasma frequency is 1.83 eV in the ab plane and 4.57 along c, with a root mean square of 3.03. On their own k-mesh, these sums have 0.40 states per eV and atom at the Fermi level.", "The resistivity times λ is 74.2 × 10⁻¹⁶ Ω m² in the ab plane and 11.4 along c, with a harmonic mean of 26.2."]}, "run_times": {"this_property": ["r²SCAN single point with band energies, 2 runs (9 atoms, 243 k-points): 20 s (bands at 48 k-points) and 28 s (bands at 96 k-points) on 4 vCPUs (AMD EPYC).", "r²SCAN single point with band energies, 5 runs (9 atoms, 243 k-points): from 12 s (bands at 220 k-points) to 22 s (bands at 576 k-points) on 16 vCPUs (AMD EPYC), summing to 90 s.", "BoltzTraP2, band interpolation and Boltzmann transport, 4 runs (9 atoms, 8 bands): from 4 s (48 irreducible k-points) to 6 s (576 irreducible k-points) on 4 vCPUs (Intel Xeon), summing to 19 s.", "Together these used 28 vCPU-minutes."]}}